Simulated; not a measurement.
{"formula": "VNiPd2", "space_group": "I4/mmm", "property": "Bader charges", "method": {"name": "r²SCAN, with Bader's analysis of the density", "program": "our DFT code", "known_error": "In our tests on over 100 crystals, our DFT code's and VASP's mean charges of an element differed by 0.01 e in the median, and by about 0.3 e at most, in perchlorates, where our DFT code's match a calculation with all the electrons."}, "notes": ["A Bader charge is not an oxidation state: in a salt it's usually smaller, and in an alloy it also counts how the atoms share the space.", "Our own script averages the atoms' charges, and gives any maximum of the density on a bond between two like atoms of a non-metal or metalloid to those atoms.", "Electrons between the atoms, as in an electride, count as an atom's unless the density has a maximum there.", "The remaining notes are on the crystal's structure and ground state.", "r²SCAN can give a metal moments that are too large, or that the real one lacks, and can choose the wrong order."], "structure": {"cell": {"a": 3.771, "c": 7.507}, "sites": [["V", "2a", 0, 0, 0], ["Ni", "2b", 0, 0, 0.5], ["Pd", "4d", 0, 0.5, 0.25]], "relaxed_in": "r²SCAN", "starting_structure": "a calculated one from the Alexandria database"}, "values": {"mean_charges_e": {"V": 1.24, "Ni": -0.11, "Pd": -0.57}, "mean_basin_volumes_Å3": {"V": 9.8, "Ni": 11.9, "Pd": 15.8}}, "ground_state": {"method": "r²SCAN", "program": "our DFT code", "energy_above_hull_meV_per_atom": 54, "magnetic_order": "antiferromagnetic"}, "notes_on_the_results": {"notes": ["The remaining notes are on the crystal's structure and ground state.", "The crystal's relaxation began in space group Cmcm with 8 atoms in the primitive cell, and ended within 0.03 Å of the higher symmetry of space group I4/mmm."]}, "run_times": {"this_property": ["Our DFT code, r²SCAN single point with Bader charges (16 atoms, 420 k-points, spin-polarised): 87 s on 16 vCPUs (AMD EPYC)."]}}